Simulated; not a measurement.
{"formula": "LaNiO2", "space_group": "P4/mmm", "property": "relaxed structure and ground state", "method": {"name": "r²SCAN", "program": "dft", "in_general": "The crystal is relaxed with density functional theory in a plane-wave PAW code, using r²SCAN, a meta-GGA functional, with spin. DFT starts from a learned potential's guess (PET-MAD or PET-OMat) where that lies near the starting structure, and from the starting structure too where the guess goes far. A few collinear magnetic orders are tried wherever a moment survives, and the relaxation keeps the starting symmetry unless such an order lowers it. All this is at 0 K, for perfectly ordered crystals, without zero-point energy, spin–orbit coupling, a Hubbard U or long-range dispersion forces.", "caveats": ["In our tests r²SCAN made most magnetic metals' net moments too large, a few by over half. A weak moment can be several times too large, and even a large one may not be real.", "The ground state's runs didn't search the filling of the open d or f shell, so a state of lower energy, perhaps with a gap, may have been missed."]}, "notes": ["In our tests r²SCAN made most magnetic metals' net moments too large, a few by over half. A weak moment can be several times too large, and even a large one may not be real."], "structure": {"cell": {"a": 3.955, "c": 3.359}, "sites": [["La", "1a", 0, 0, 0], ["Ni", "1d", 0.5, 0.5, 0.5], ["O", "2e", 0, 0.5, 0.5]], "relaxed_in": "r²SCAN", "starting_structure": "a calculated one from the Materials Project", "before_relaxation": {"space_group": "P4/mmm", "cell": {"a": 4.002, "c": 3.339}, "sites": [["La", "1a", 0, 0, 0], ["Ni", "1d", 0.5, 0.5, 0.5], ["O", "2e", 0, 0.5, 0.5]]}}, "values": {"volume_Å3_per_atom": 13.14, "density_g_per_cm3": 7.26, "formation_energy_eV_per_atom": -2.452, "cohesive_energy_eV_per_atom": 6.02, "band_gap_eV": 0.0, "magnetic_order": "antiferromagnetic", "net_spin_moment_μB_per_formula_unit": 0.0, "largest_atomic_spin_moment_μB": 0.97}, "notes_on_the_results": {"notes": ["Relaxed LaNiO₂: space group P4/mmm, 4 atoms in the primitive cell, 13.14 Å³ per atom, 7.26 g/cm³", "Neighbours: La has 8 O at 2.59 Å and 8 Ni at 3.26 Å [LaO₈ cube]. Ni has 4 O at 1.98 Å and 8 La at 3.26 Å. O has 2 Ni at 1.98 Å (180° apart) and 4 La at 2.59 Å. The shortest La–La distance is 3.36 Å and Ni–Ni 3.36 Å.", "Formation energy: −2.452 eV per atom, from double hcp La (space group P6_3/mmc), ferromagnetic fcc Ni (space group Fm-3m) and O₂ molecules.", "Magnetism: antiferromagnetic, with no net moment. Spins are parallel out to 3.36 Å, and opposed in all of the Ni–Ni pairs at 3.96 Å and in all at 5.19 Å. The spins form alternating (110) layers, 2.8 Å apart. The pairs that O bridges at over 140° are Ni–O–Ni at 3.96 Å (180°), all opposed. The moments within atomic spheres, whose radii are about 0.4 of each atom's shortest bond and so grow with it, are Ni ±0.97 μB.", "This is the lowest state found from ten collinear starts. On the structure relaxed from parallel spins, rougher runs with fewer k-points give the states these energies in meV per Ni, by the share of Ni–Ni pairs that are opposed: this order (none at 3.38 Å and all at 3.95 Å), −75; half at 3.38 Å and all at 3.95 Å, −64; all at 3.38 Å and all at 3.95 Å, −64; none at 3.38 Å and half at 3.95 Å, −25; parallel, 0. With each relaxed and with the full k-points, this state lies 76 meV per Ni below parallel spins. The list leaves out further states, from −23 up.", "Band gap (r²SCAN): none, as the valence and conduction bands overlap, by at least 0.09 eV. The density of states at the Fermi level, averaged over about 0.1 eV, is 0.10 per eV per atom."]}, "run_times": {"this_calculation": ["r²SCAN single point, 14 runs: from 3 s (4 atoms, 160 k-points, spin-polarised) to 38 s (8 atoms, 882 k-points, spin-polarised) on 4 vCPUs, summing to 4.0 min.", "r²SCAN relaxation (4 atoms, 686 k-points, spin-polarised, 6 steps): 4 s on one H100 GPU.", "r²SCAN relaxation (4 atoms, 4,056 k-points, spin-polarised, 5 steps): 32 s on 4 vCPUs (Intel Xeon 6975P-C).", "r²SCAN relaxation (8 atoms, 350 k-points, spin-polarised, 5 steps): 7 s on 16 vCPUs (AMD EPYC).", "r²SCAN single point with band energies, 2 runs (8 atoms, 882 k-points, spin-polarised): 22 s (bands at 619 k-points) and 23 s (bands at 213 k-points) on 16 vCPUs.", "r²SCAN single point with band energies (8 atoms, 882 k-points, bands at 17 k-points, spin-polarised): 12 s on 4 vCPUs (AMD EPYC).", "Together these used 33 vCPU-minutes and 4 s of an H100."]}}